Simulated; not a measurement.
{"formula": "ZrIrSn", "space_group": "F-43m", "property": "relaxed structure and formation energy", "method": {"name": "r²SCAN", "program": "dft", "known_error": "On alloys and other crystals with few anions or none in our tests, it missed measured formation enthalpies by 0.05 eV per atom and volumes by 1.5% on average. Its competing phases and elements may have used any of our builds. Put on one zero, their energies agreed within 0.13 meV per atom in nine of ten, but about one magnetic run in fifty ended in another state."}, "notes": ["A learned potential took the relaxation's first steps, and DFT finished it. No distortion of lower symmetry was looked for, except any that an order of spins or orbitals brings, so the crystal may be unstable against one.", "The values with spin–orbit coupling rest on a further run, with no atom moved. All the others leave it out.", "The hull is built from a list of measured and predicted phases of these elements, in the same method. Most of those were relaxed by a learned potential and then loosely by DFT, which in a few left the potential's cell as it was.", "In our tests the cohesive energies of 22 transition metals missed by 0.4 eV per atom on average, and a compound carries its elements' errors in proportion.", "The states at the Fermi level are averaged over about 0.1 eV.", "The formation energy is relative to ω-Zr (lower in r²SCAN than its usual form), fcc Ir and grey Sn.", "r²SCAN puts grey tin, the reference for Sn, about 0.1 eV per atom too far below white tin, the metal (against the real difference in Mehl et al., arXiv:2010.07168). So a metal's formation energy can be about 0.1 eV too high for each Sn atom, as our fit to measured intermetallics also finds, with a wide scatter. That changes its energy above the hull only where elemental Sn is a competing phase."], "values": {"formation_energy_eV_per_atom": -0.818, "energy_above_hull_meV_per_atom": 14, "cohesive_energy_eV_per_atom": 6.18, "band_gap_eV": 0.0, "states_at_fermi_level_per_eV_per_atom": 1.59, "unenhanced_sommerfeld_coefficient_mJ_per_K2_per_mol_of_atoms": 3.75, "density_g_per_cm3": 10.37, "volume_Å3_per_atom": 21.46, "magnetic_order": "none", "formation_energy_with_spin_orbit_eV_per_atom": -0.816, "band_gap_with_spin_orbit_eV": 0.0, "states_at_fermi_level_with_spin_orbit_per_eV_per_atom": 1.49, "dimensions_of_bonding": 3, "is_polar": false, "nearest_neighbours_Å": {"Ir–Sn": 2.76, "Zr–Ir": 2.76}, "neighbours": {"Zr": "4 Ir at 2.76 Å and 6 Sn at 3.18 Å", "Ir": "4 Sn at 2.76 Å and 4 Zr at 2.76 Å", "Sn": "4 Ir at 2.76 Å and 6 Zr at 3.18 Å"}, "lowest_mixture_of_other_formulas": [{"formula": "ZrSn2", "space_group": "Fddd", "share_of_atoms": 0.429, "formation_energy_eV_per_atom": -0.434, "structure_is_from": "the Materials Project"}, {"formula": "Zr2Ir5Sn", "space_group": "Pbam", "share_of_atoms": 0.381, "formation_energy_eV_per_atom": -0.793, "structure_is_by_analogy": true}, {"formula": "ZrIr", "space_group": "Cmcm", "share_of_atoms": 0.191, "formation_energy_eV_per_atom": -0.972, "structure_is_from": "the Materials Project"}], "energy_above_that_mixture_meV_per_atom": -144}, "measured": ["Measured on ZrSnIr (P-62m): volume 18.88 Å³/atom (diffraction)."], "structure": {"cell": {"a": 6.363}, "sites": [["Zr", "4a", 0, 0, 0], ["Ir", "4c", 0.25, 0.25, 0.25], ["Sn", "4b", 0.5, 0.5, 0.5]], "relaxed_in": "r²SCAN", "before_relaxation": {"source": "a calculated one from the Open Quantum Materials Database", "space_group": "F-43m", "cell": {"a": 6.397}, "sites": [["Zr", "4a", 0, 0, 0], ["Ir", "4c", 0.25, 0.25, 0.25], ["Sn", "4b", 0.5, 0.5, 0.5]]}}, "notes_on_the_results": {"notes": ["The crystal lies 14 meV per atom above another structure of this formula, one from the Materials Project in space group P-62c. That structure has a formation energy of −0.832 eV per atom and 19.2 Å³ per atom, and is listed with 18 atoms in its primitive cell. On its own mesh of k-points, that structure's gap is zero in r²SCAN. The Materials Project or the COD lists a sample in that space group.", "The relaxed crystal is itself among the listed phases, one built by analogy with a form of TiIrSn.", "Weak moments appear on a coarse mesh of k-points, but not on the finest."]}, "run_times": {"relaxation_and_ground_state": ["The learned potential PET-MAD, first guess at the structure, which DFT may not use (3 atoms): 15 s on 4 vCPUs (AMD EPYC).", "r²SCAN single point, 10 runs: from 4 s (3 atoms, 8×8×8 k-mesh, light settings) to 57 s (6 atoms, 256 k-points, spin-polarised, light settings) on 4 vCPUs (Intel Xeon), summing to 2.9 min.", "r²SCAN relaxation, 2 runs (3 atoms): 14 s (15×15×15 k-mesh, 3 steps) and 16 s (8×8×8 k-mesh, spin-polarised, 4 steps) on 4 vCPUs (Intel Xeon).", "r²SCAN relaxation, 2 runs (3 atoms, 15×15×15 k-mesh, spin-polarised, 3 steps): 16 to 20 s each on 16 vCPUs (Intel Xeon).", "r²SCAN single point with band energies (3 atoms, 9×9×9 k-mesh, bands at 132 k-points): 8 s on 4 vCPUs (Intel Xeon).", "r²SCAN single point with density of states (3 atoms, 13×13×13 k-mesh): 9 s on 4 vCPUs (Intel Xeon).", "r²SCAN+SOC single point with density of states (3 atoms, 13×13×13 k-mesh): 12 s on 16 vCPUs (Intel Xeon).", "Together these used 29 vCPU-minutes."]}}